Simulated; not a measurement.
{"formula": "C16H15ClN2O6", "space_group": "P-1", "property": "effective masses", "method": {"name": "r²SCAN+rVV10 without spin–orbit coupling or phonons, as the bare bands' conductivity masses, averaged over each edge's carriers at 300 K", "program": "The DFT code and BoltzTraP2 26.3.1"}, "notes": ["A carrier's mass is the harmonic mean over directions.", "The distance to the next band is the least at one k-point, among the states within 0.1 eV of the edge.", "A density-of-states mass gives the effective density of states at 300 K, and can lie under the conductivity mass where a band isn't parabolic.", "Values are capped at 50 mₑ. A heavier mass is only rough, and the interpolation's noise can make it far too light.", "Coordinates of k are in the reciprocal axes of the conventional cell."], "caution": "The crystal's structure or ground state is in some doubt; see the notes after the results.", "structure": {"cell": {"a": 7.545, "b": 8.132, "c": 13.084, "alpha": 74.67, "beta": 79.18, "gamma": 85.72}, "sites": [["C", "2i", 0.01, 0.2034, 0.3925], ["C", "2i", 0.0376, 0.7059, 0.4415], ["C", "2i", 0.0979, 0.7174, 0.5348], ["C", "2i", 0.0956, 0.8913, 0.8626], ["C", "2i", 0.1345, 0.2267, 0.5746], ["C", "2i", 0.1442, 0.6237, 0.3583], ["C", "2i", 0.1778, 0.1374, 0.4134], ["C", "2i", 0.1915, 0.8726, 0.9561], ["C", "2i", 0.239, 0.3727, 0.9538], ["C", "2i", 0.2439, 0.1488, 0.5031], ["C", "2i", 0.2757, 0.3257, 0.8577], ["C", "2i", 0.3078, 0.3972, 0.1254], ["C", "2i", 0.3583, 0.3333, 0.0274], ["C", "2i", 0.4349, 0.2347, 0.8336], ["C", "2i", 0.4439, 0.8072, 0.0953], ["C", "2i", 0.4798, 0.7575, 0.999], ["H", "2i", 0.0327, 0.0398, 0.1251], ["H", "2i", 0.0364, 0.8071, 0.6787], ["H", "2i", 0.0675, 0.7664, 0.8536], ["H", "2i", 0.1214, 0.5721, 0.2221], ["H", "2i", 0.1182, 0.7922, 0.0306], ["H", "2i", 0.1163, 0.444, 0.9734], ["H", "2i", 0.1774, 0.9631, 0.7883], ["H", "2i", 0.1817, 0.2373, 0.6455], ["H", "2i", 0.1815, 0.3599, 0.802], ["H", "2i", 0.2141, 0.9968, 0.9683], ["H", "2i", 0.3213, 0.8779, 0.1159], ["H", "2i", 0.3759, 0.0971, 0.5169], ["H", "2i", 0.3882, 0.4329, 0.2572], ["H", "2i", 0.4666, 0.195, 0.7593], ["H", "2i", 0.4571, 0.6793, 0.8208], ["O", "2i", 0.0652, 0.647, 0.2741], ["O", "2i", 0.1581, 0.4743, 0.1406], ["O", "2i", 0.2215, 0.0227, 0.2665], ["O", "2i", 0.2856, 0.5426, 0.3688], ["O", "2i", 0.3636, 0.7917, 0.9287], ["O", "2i", 0.442, 0.0025, 0.3542], ["N", "2i", 0.2885, 0.0482, 0.339], ["N", "2i", 0.4195, 0.3743, 0.1958], ["Cl", "2i", 0.3063, 0.6394, 0.5652]], "relaxed_in": "r²SCAN+rVV10", "starting_structure": "a measured one from the Crystallography Open Database"}, "values": {"electron_mass_mₑ": 5.8, "electron_masses_by_direction_mₑ": {"at 21° from [1−10]": 2.8, "at 20° from a": 6.4, "normal to the ab plane": "over 50"}, "electron_density_of_states_mass_mₑ": 5.1, "effective_density_of_conduction_states_at_300_K_per_cm3": 2.9e+20, "conduction_bottom_at": "zone-boundary point k = (0, 0.5, 0)", "distance_to_the_next_conduction_band_eV": 0.09, "hole_mass_mₑ": 7.2, "hole_masses_by_direction_mₑ": {"at 15° from the normal to the bc plane": 3.3, "at 12° from b": 8.6, "normal to the ab plane": "over 50"}, "hole_density_of_states_mass_mₑ": 6.0, "effective_density_of_valence_states_at_300_K_per_cm3": 3.7e+20, "valence_top_at": "zone-boundary point k = (0.5, 0, 0)", "distance_to_the_next_valence_band_eV": 0.09}, "ground_state": {"method": "r²SCAN+rVV10", "program": "dft", "energy_above_hull_meV_per_atom": 310, "magnetic_order": "none"}, "notes_on_the_results": {"notes": ["Electrons, whose edge lies at the zone-boundary point k = (0, 0.5, 0): 2.81 mₑ at 21° from [1−10], 6.40 at 20° from a and 1200 normal to the ab plane, with a harmonic mean of 5.85. Their density-of-states mass, with all bands and valleys, is 5.15 mₑ. At the edge's own wavevector, the next band lies 0.26 eV higher. Among the states within 0.1 eV of the edge, that vertical distance falls to about 0.09 eV.", "Holes, whose edge lies at the zone-boundary point k = (0.5, 0, 0): 3.31 mₑ at 15° from the normal to the bc plane, 8.59 at 12° from b and 10000 normal to the ab plane, with a harmonic mean of 7.16. Their density-of-states mass, with all bands and valleys, is 6.03 mₑ. At the edge's own wavevector, the next band lies 0.22 eV lower. Among the states within 0.1 eV of the edge, that vertical distance falls to about 0.09 eV.", "The remaining notes are on the crystal's structure and ground state.", "Its volume ends 6% smaller than in the measured structure from which it began. The calculation leaves out thermal and zero-point expansion.", "In our tests on crystals of molecules, so narrow a gap in r²SCAN+rVV10 was typically 25 to 40% narrower than HSE06's, which may itself be too narrow."], "on_the_method": {"known_error": "We have no test on crystals of molecules or on bands as narrow as its electrons' and holes', whose masses depend strongly on the functional, and whose real carriers often hop as small polarons."}}, "run_times": {"this_property": ["r²SCAN+rVV10 single point with band energies, 5 runs (80 atoms, 18 k-points): from 7 s (bands at 1 k-point) to 52 s (bands at 320 k-points) on 16 vCPUs (AMD EPYC), summing to 2.8 min.", "BoltzTraP2, band interpolation and Boltzmann transport (80 atoms, 4 bands, 284 irreducible k-points): 2 s on 4 vCPUs (AMD EPYC).", "Together these used 45 vCPU-minutes."]}}